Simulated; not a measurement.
{"formula": "Nb2Ni3Ga", "space_group": "P6_3/mmc", "property": "optical response and colour of a metal", "method": {"name": "r²SCAN", "program": "dft", "known_error": "In our tests on 21 metals, its reflectance near 633 nm missed the measured one by 4 percentage points in the median, but by 19 to 28 in copper, TiN and AuAl₂, and in an earlier test by 38 in VN."}, "notes": ["The spectrum is that of independent particles, without local fields or spin–orbit coupling. The free electrons' damping isn't calculated, but taken as 0.1 eV. The transitions between bands are smeared by 0.1 eV, and their lifetimes, which would smooth peaks and dips, are left out.", "A reflectance is a flat surface's at normal incidence, and the colour is that of its mirror reflection in daylight. They and ε are means over polarisations. The film is free-standing and has that mean ε, and the sunlight is AM1.5G. The sphere is far smaller than the wavelength, and a value for a range is a mean over photon energy.", "These are the figures of the magnetic order that is given, and can change much with that order. The plasma energy and colour can be far off if the moments are false.", "The lowest plasmon is taken as the first energy at which ε₁ rises through zero with an ε₂ under 2, or under 5 if that zero is sharp. The strongest peak of energy loss can lie far higher. Over 8 eV ε₁ often grazes zero, so the plasmon can be many eV wide, and another zero could have counted. Its energy hasn't been tested against measurement.", "The remaining notes are on the crystal's structure and ground state.", "r²SCAN can give a metal moments that are too large, or that the real one lacks, and can choose the wrong order."], "values": {"unscreened_plasma_energy_of_free_electrons_eV": 3.32, "least_unscreened_plasma_energy_over_polarisations_eV": 3.16, "polarisation_of_plasmon_and_onset": "along c", "lowest_plasmon_eV": 18.92, "interband_onset_eV": null, "reflectance_percent": {"450 nm": 59, "550 nm": 59, "633 nm": 61, "650 nm": 61}, "permittivity_at_633_nm": {"ε1": -1.8, "ε2": 30}, "interband_ε2": {"0.5 eV": 66, "0.75 eV": 68, "1 eV": 54, "1.25 eV": 42, "1.5 eV": 32, "2 eV": 29, "3 eV": 16, "5 eV": 8.2}, "plasmonic_quality_−ε1/ε2_at_633_nm": 0.06, "colour_CIELAB": {"L*": 82, "a*": 0, "b*": 1, "C*": 1}, "sunlight_absorbed_by_an_opaque_piece_percent": 37, "daylight_through_a_10_nm_film_percent": 16, "width_of_hyperbolic_range_eV": 0.0, "absorption_of_a_small_sphere_in_water_um2_per_um3": {"400 to 700 nm": 12, "700 to 1350 nm": 3.9}, "mean_interband_ε2_from_800_to_2500_nm": 52}, "structure": {"cell": {"a": 4.881, "c": 7.752}, "sites": [["Nb", "4f", "1/3", "2/3", 0.0645], ["Ni", "6h", 0.8291, 0.6582, 0.25], ["Ga", "2a", 0, 0, 0]], "relaxed_in": "r²SCAN", "starting_structure": "a calculated one from the Materials Project"}, "ground_state": {"method": "r²SCAN", "program": "dft", "energy_above_hull_meV_per_atom": 23, "magnetic_order": "ferromagnetic"}, "notes_on_the_results": {"notes": ["The free electrons' plasma energy is 3.32 eV (3.2 across c and 3.6 along c). The plasmon is given for light polarised along c, where the crystal conducts best. That polarisation's ε₁ first rises through zero at 1.57 eV, but with an ε₂ of 24 that is too damped to count as a plasmon. The lowest zero that is sharp, or has little loss, is the plasmon at 18.92 eV.", "For light polarised along c, the ε₂ of the transitions between bands is already over 1 at 0.3 eV, the lowest energy that is looked at, so no onset is given. A clear window, in which it stays under 1 just above the plasmon, is looked for only where the plasmon lies under 5 eV.", "At 633 nm, by axis, ε is −5.5 + 31i across c and 5.5 + 28i along c. Depending on the polarisation, it reflects 64% across c and 56% along c, a contrast of 8 points.", "The absorption of a small sphere of it in water has no strong, clear peak between 0.5 and 5 eV, but rises to 65 μm² per μm³ by 5 eV. The sphere's plasmon needs ε₁ near −3.5 and a small ε₂.", "From 1.58 eV to 2.43 eV, ε₁ is negative for one polarisation and positive for another, and that is the widest of several such stretches. But to count as hyperbolic it has to be larger in size than ε₂ in both, and no such range is 0.05 eV wide. Within that stretch it comes nearest at 1.98 eV, where ε is −5.8 + 30i across c and 5.4 + 28i along c."]}, "run_times": {"this_property": ["r²SCAN single point with independent-particle optics (12 atoms, 700 k-points, 201 bands, k·p interpolation between the k-points, spin-polarised): 94 s on 16 vCPUs (AMD EPYC)."]}}